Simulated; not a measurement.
{"formula": "K2Y2ZrSe6", "space_group": "C2/m", "property": "relaxed structure and formation energy", "method": {"name": "r²SCAN+rVV10", "program": "dft"}, "notes": ["A learned potential took the relaxation's first steps, and DFT finished it. No distortion of lower symmetry was looked for, except any that an order of spins or orbitals brings, so the crystal may be unstable against one.", "The hull is built from a list of measured and predicted phases of these elements, in the same method. Most of those were relaxed by a learned potential and then loosely by DFT, which in a few left the potential's cell as it was.", "In our tests the cohesive energies of 22 transition metals missed by 0.4 eV per atom on average, and a compound carries its elements' errors in proportion.", "A label such as Se1 counts that element's sites, in the structure's order.", "The formation energy is relative to bcc K, hcp Y (ferromagnetic in r²SCAN+rVV10, unlike the real metal; the moments lower that metal by about 40 meV per Y atom), ω-Zr (lower in r²SCAN+rVV10 than its usual form) and trigonal Se.", "Our list of phases has no other structure of this formula, so none was compared.", "The gap in r²SCAN+rVV10 is typically 20 to 30% too narrow, by our tests."], "values": {"formation_energy_eV_per_atom": -1.914, "energy_above_hull_meV_per_atom": 12, "cohesive_energy_eV_per_atom": 4.89, "band_gap_eV": 1.73, "gap_is_direct": false, "least_direct_gap_eV": 2.22, "density_g_per_cm3": 4.17, "volume_Å3_per_atom": 29.7, "magnetic_order": "none", "dimensions_of_bonding": 3, "is_polar": false, "nearest_neighbours_Å": {"Zr–Se": 2.72, "Y–Se": 2.85, "K–Se": 3.25}, "neighbours": {"K": "6 Se (2 at 3.25, 2 at 3.26 and 2 at 3.30 Å) [KSe₆ octahedron, angles 73 to 105°]", "Y": "6 Se (2 at 2.85 and 4 at 2.86 Å) [YSe₆ octahedron, angles 84 to 93°]", "Zr": "6 Se at 2.72 Å [ZrSe₆ octahedron]", "Se1": "1 Zr at 2.72 Å, 2 Y at 2.85 Å and 2 K at 3.25 Å", "Se2": "1 Zr at 2.72 Å, 2 Y at 2.86 Å and 2 K at 3.26 and 3.30 Å"}, "lowest_mixture_of_other_formulas": [{"formula": "KYSe2", "space_group": "R-3m", "share_of_atoms": 0.727, "formation_energy_eV_per_atom": -2.06, "structure_is_by_analogy": true}, {"formula": "ZrSe2", "space_group": "P-3m1", "share_of_atoms": 0.273, "formation_energy_eV_per_atom": -1.57, "structure_is_from": "the Materials Project"}], "energy_above_that_mixture_meV_per_atom": 12}, "structure": {"cell": {"a": 7.032, "b": 12.095, "c": 8.05, "beta": 107.37}, "sites": [["K", "4g", 0, 0.1706, 0], ["Y", "4h", 0, 0.3331, 0.5], ["Zr", "2c", 0, 0, 0.5], ["Se", "4i", 0.2487, 0, 0.2982], ["Se", "8j", 0.2296, 0.1586, 0.7033]], "relaxed_in": "r²SCAN+rVV10", "before_relaxation": {"source": "a calculated one from the Alexandria database", "space_group": "C2/m", "cell": {"a": 7.089, "b": 12.185, "c": 8.226, "beta": 107.06}, "sites": [["K", "4g", 0, 0.1698, 0], ["Y", "4h", 0, 0.333, 0.5], ["Zr", "2c", 0, 0, 0.5], ["Se", "4i", 0.2496, 0, 0.3013], ["Se", "8j", 0.2282, 0.1588, 0.7002]]}}, "notes_on_the_results": {"notes": ["Through its 6 Se, Y shares edges with 3 Y and 3 Zr. Through its 6 Se, Zr shares edges with 6 Y. That count leaves out K.", "No moments survive from a start with parallel spins.", "The band gap is indirect, from Γ to the zone-boundary point k = (0, 1, 0). The least direct gap lies at the zone-boundary point k = (0, 1, 0). Here k is in the reciprocal axes of the conventional cell."], "on_the_method": {"known_error": "On compounds with a large volume per atom in our tests, it missed measured formation enthalpies by 0.06 eV per atom and volumes by 1.7% on average. Its competing phases and elements may have used any of our builds. Put on one zero, their energies agreed within 0.13 meV per atom in nine of ten, but about one magnetic run in fifty ended in another state."}}, "run_times": {"relaxation_and_ground_state": ["The learned potential PET-MAD, first guess at the structure, which DFT may not use (11 atoms): 10 s on 4 vCPUs (AMD EPYC).", "r²SCAN+rVV10 single point (11 atoms, 30 k-points, spin-polarised): 20 s on 4 vCPUs (Intel Xeon).", "r²SCAN+rVV10 single point (11 atoms, 108 k-points): 7 s on 16 vCPUs (AMD EPYC).", "r²SCAN+rVV10 relaxation (11 atoms, 30 k-points, 5 steps): 6 s on 16 vCPUs (AMD EPYC).", "r²SCAN+rVV10 single point with band energies (11 atoms, 30 k-points, bands at 77 k-points): 8 s on 16 vCPUs (AMD EPYC).", "r²SCAN+rVV10 single point with band energies (11 atoms, 30 k-points, bands at 10 k-points): 16 s on 4 vCPUs (Intel Xeon).", "Together these used 8.7 vCPU-minutes."]}}